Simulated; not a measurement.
{"formula": "V2O3(SeO4)2", "space_group": "C2/c", "property": "Bader charges", "method": {"name": "r²SCAN, with Bader's analysis of the density", "program": "our DFT code", "known_error": "In our tests on over 100 crystals, our DFT code's and VASP's mean charges of an element differed by 0.01 e in the median, and by about 0.3 e at most, in perchlorates, where our DFT code's match a calculation with all the electrons."}, "notes": ["Sites are numbered by element in the order of the structure's list, and are given only where an element's atoms differ by 0.05 e or more.", "A Bader charge is not an oxidation state: in a salt it's usually smaller, and in an alloy it also counts how the atoms share the space.", "Our own script averages the atoms' charges, and gives any maximum of the density on a bond between two like atoms of a non-metal or metalloid to those atoms.", "The remaining notes are on the crystal's structure and ground state.", "In our tests on thirteen oxides of pentavalent V, the gap in r²SCAN was from 13% narrower than the measured one to 30% wider, and more often wider."], "values": {"mean_charges_e": {"V": 2.33, "Se": 3.01, "O": -0.97}, "charges_of_unlike_sites_e": {"O1": -0.92, "O2": -1.05, "O3": -1.05, "O4": -1.07, "O5": -0.63, "O6": -1.08}, "mean_basin_volumes_Å3": {"V": 6.7, "Se": 8.2, "O": 14.8}}, "structure": {"cell": {"a": 15.398, "b": 5.567, "c": 9.815, "beta": 111.54}, "sites": [["V", "8f", 0.1214, 0.0863, 0.2933], ["Se", "8f", 0.1467, 0.3647, 0.5995], ["O", "4e", 0, 0.1123, 0.25], ["O", "8f", 0.0909, 0.4059, 0.1254], ["O", "8f", 0.0956, 0.1095, 0.6181], ["O", "8f", 0.1474, 0.3634, 0.4306], ["O", "8f", 0.1514, 0.1157, 0.9113], ["O", "8f", 0.2445, 0.151, 0.2805]], "relaxed_in": "r²SCAN", "starting_structure": "a calculated one from the Materials Project"}, "ground_state": {"method": "r²SCAN", "program": "our DFT code", "energy_above_hull_meV_per_atom": 28, "magnetic_order": "none"}, "run_times": {"this_property": ["Our DFT code, r²SCAN single point with Bader charges (30 atoms, 108 k-points): 19 s on 16 vCPUs (AMD EPYC)."]}}